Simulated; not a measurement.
{"formula": "BaLa2Ga6", "space_group": "P6/mmm", "property": "orbital make-up of the electronic states", "method": {"name": "r²SCAN, with Löwdin's projections of the states", "program": "our DFT code", "known_error": "In our tests on 61 crystals, our DFT code and VASP agreed within 0.05 eV on a centre and 1 point on a share nine times in ten, but another choice of orbitals often changes a share by 10 to 60% of itself, and typically moves a centre by 0.1 eV, or by 0.3 for an early metal's d and 0.7 for a metal's p."}, "notes": ["Our DFT code projects the states on free atoms' orbitals, made orthogonal by Löwdin's method, and our own script averages over energy, so counts and shares are approximate.", "A shell's centre is the mean energy of the middle 80% of its filled states, over all its element's atoms, and its marks are the means around their 10% and 90% points. Its count includes its share of the bonds, so a formally empty shell has one too.", "Energies are from the Fermi level, and states are counted down to −12 eV, or −17 for Ba 5p, La 5d, Ga 4s and Ga 4p. A shell may have gaps between its marks, so its centre is a mean and needn't be a level. Weight in a distant band can pull a mark far out, and the centre too.", "Densities of states are of both spins, and are converged to about 5%, except beside narrow peaks and in dips. Those at the Fermi level are averaged over about 0.1 eV, so beside a steep edge they take in its tail.", "The rest of the states lies in shells that aren't named, such as most elements' outer s, or in no orbital, as between the atoms. Most metals' empty p shells aren't projected on, so their neighbours' counts and shares take in part of that weight.", "The empty d shell of Ba is projected on for the shares, and not for the counts.", "The d shells of Ba and La are wide enough to take in part of the neighbours' states, so their weight in the filled states and at the Fermi level can be too high.", "The f shell of La is empty in the free atom, so its count is mixed in from other states, and its weight in the filled states and at the Fermi level depends much on the projection.", "These states are calculated without spin–orbit coupling, which would split Ba 5p."], "values": {"filled_shells": {"Ba 5p": {"electrons_per_atom": 5.9, "centre_eV": -13.19, "lower_mark_eV": -13.4, "upper_mark_eV": -11.9}, "La 5d": {"electrons_per_atom": 1.9, "centre_eV": -1.66, "lower_mark_eV": -6.5, "upper_mark_eV": -0.2}, "La 4f": {"electrons_per_atom": 0.1, "centre_eV": -1.38, "lower_mark_eV": -4.7, "upper_mark_eV": -0.2}, "Ga 4s": {"electrons_per_atom": 1.1, "centre_eV": -6.47, "lower_mark_eV": -8.4, "upper_mark_eV": -3.1}, "Ga 4p": {"electrons_per_atom": 2.4, "centre_eV": -2.19, "lower_mark_eV": -6.7, "upper_mark_eV": -0.5}}, "states_at_the_fermi_level_per_eV_per_atom": 0.58, "mean_states_per_eV_per_atom_in_ranges_from_the_fermi_level": {"−1.5 to 0 eV": 0.72, "−0.3 to 0 eV": 0.51, "0 to 0.3 eV": 0.51, "0 to 1.5 eV": 0.4}, "shares_at_the_fermi_level_percent": {"La 5d": 40, "Ga 4p": 39, "Ba 5d": 14, "La 4f": 3, "Ga 4s": 1, "the rest": 3}, "states_at_the_fermi_level_per_eV_per_atom_of_its_element": {"Ba 5d": 0.72, "La 5d": 1.05, "La 4f": 0.082, "Ga 4s": 0.012, "Ga 4p": 0.34}}, "structure": {"cell": {"a": 7.528, "c": 4.655}, "sites": [["Ba", "1a", 0, 0, 0], ["La", "2c", "1/3", "2/3", 0], ["Ga", "6k", 0.3378, 0, 0.5]], "relaxed_in": "r²SCAN", "starting_structure": "a calculated one from the Alexandria database"}, "ground_state": {"method": "r²SCAN", "program": "our DFT code", "energy_above_hull_meV_per_atom": 39, "magnetic_order": "none"}, "notes_on_the_results": {"notes": ["Within 1.5 eV of the Fermi level the density of states, per eV and atom and averaged over about 0.1 eV, is highest (1.33) at −0.85 eV. It stays above half of that from −1.08 to −0.58 eV. Within 1.5 eV of the Fermi level it is lowest (0.20) at +1.10 eV."]}, "run_times": {"this_property": ["Our DFT code, r²SCAN single point with density of states, 2 runs (9 atoms, 288 k-points, 1,400-point k-mesh for the density of states): 16 to 18 s each on 16 vCPUs (AMD EPYC).", "Of these, the runs added for the analysis of the shells (methods run: r²SCAN) used 4.8 vCPU-minutes.", "Of these, the runs added for the analysis of the Fermi level (methods run: r²SCAN) used 4.3 vCPU-minutes.", "A calculation may also rest on runs that weren't added for it."]}}